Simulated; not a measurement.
{"formula": "BiOS", "space_group": "I4/mmm", "property": "relaxed structure and formation energy", "method": {"name": "r²SCAN+rVV10", "program": "dft", "known_error": "On layered crystals in our tests, it missed measured formation enthalpies by 0.08 eV per atom and volumes by 1.9% on average. Its competing phases and elements may have used one too. Put on one zero, their energies agreed within 0.13 meV per atom in nine of ten, but about one magnetic run in fifty ended in another state."}, "notes": ["A learned potential took the relaxation's first steps, and DFT finished it. No distortion of lower symmetry was looked for, except any that an order of spins or orbitals brings, so the crystal may be unstable against one.", "The values with spin–orbit coupling rest on a further run, with no atom moved. All the others leave it out. In our tests on four compounds of Pb, formation energies lay 0.12 eV per atom below measured enthalpies on average without the coupling, and 0.03 below with it.", "The hull is built from a list of measured and predicted phases of these elements, in the same method. Most of those were relaxed by a learned potential and then loosely by DFT, which in a few left the potential's cell as it was.", "Without spin–orbit coupling, which lowers free atoms of Tl, Pb, Bi and Po, the cohesive energy is too high.", "The formation energy is relative to rhombohedral Bi, O₂ molecules and orthorhombic S₈.", "Our list of phases has no other structure of this formula, so none was compared.", "Without spin–orbit coupling, the gap in r²SCAN+rVV10 of a compound of Pb, Bi or Po can be far wider than the real one, as it is in PbTe and Bi₂Te₃.", "With spin–orbit coupling a gap in r²SCAN+rVV10 is usually too narrow, so it needn't be nearer the real one than the gap without."], "caution": "Some of these results are doubtful; see the notes after them.", "structure": {"cell": {"a": 3.915, "c": 14.578}, "sites": [["Bi", "4e", 0, 0, 0.1629], ["O", "4d", 0, 0.5, 0.25], ["S", "4e", 0, 0, 0.4291]], "relaxed_in": "r²SCAN+rVV10", "before_relaxation": {"source": "a calculated one from the Alexandria database", "space_group": "I4/mmm", "cell": {"a": 3.956, "c": 14.816}, "sites": [["Bi", "4e", 0, 0, 0.1632], ["O", "4d", 0, 0.5, 0.25], ["S", "4e", 0, 0, 0.43]]}}, "values": {"formation_energy_eV_per_atom": -0.923, "energy_above_hull_meV_per_atom": 81, "cohesive_energy_eV_per_atom": 3.75, "band_gap_eV": 0.58, "gap_is_direct": false, "least_direct_gap_eV": 1.19, "density_g_per_cm3": 7.64, "volume_Å3_per_atom": 18.62, "magnetic_order": "none", "formation_energy_with_spin_orbit_eV_per_atom": -0.777, "band_gap_with_spin_orbit_eV": 0.46, "least_direct_gap_with_spin_orbit_eV": 1.01, "dimensions_of_bonding": 3, "is_polar": false, "nearest_neighbours_Å": {"S–S": 2.07, "Bi–O": 2.33}, "neighbours": {"Bi": "4 O at 2.33 Å and 4 S at 3.08 Å", "O": "4 Bi at 2.33 Å", "S": "1 S at 2.07 Å and 4 Bi at 3.08 Å"}, "shortest_distances_of_other_pairs_Å": {"Bi–Bi": 3.76}, "lowest_mixture_of_other_formulas": [{"formula": "Bi2OS2", "space_group": "P4/nmm", "share_of_atoms": 0.417, "formation_energy_eV_per_atom": -0.788, "structure_is_from": "the Materials Project"}, {"formula": "Bi2O2(SO4)", "space_group": "C2/c", "share_of_atoms": 0.375, "formation_energy_eV_per_atom": -1.551, "structure_is_from": "OQMD"}, {"formula": "Bi2S3", "space_group": "Pnma", "share_of_atoms": 0.208, "formation_energy_eV_per_atom": -0.454, "structure_is_from": "the Materials Project"}], "energy_above_that_mixture_meV_per_atom": 81}, "notes_on_the_results": {"notes": ["With a gap as narrow as this crystal's, r²SCAN+rVV10 can put the wrong valley lowest, as it does in Ge.", "In a separate calculation of its elastic constants at 0 K, a strain lowered the structure's energy, so it came out mechanically unstable. These values are for it undistorted.", "No moments survive from a start with parallel spins.", "The band gap is indirect, from a point near k = (0.31, 0.16, 1) to Γ. The least direct gap lies at Γ. Here k is in the reciprocal axes of the conventional cell."]}, "run_times": {"relaxation_and_ground_state": ["The learned potential PET-MAD, first guess at the structure, which DFT may not use (6 atoms): 15 s on 4 vCPUs (Intel Xeon).", "r²SCAN+rVV10 single point, 2 runs (6 atoms): 5 s (100 k-points) and 6 s (72 k-points, spin-polarised) on 4 vCPUs (AMD EPYC).", "r²SCAN+rVV10 relaxation, 2 runs (6 atoms): 9 s (243 k-points, 6 steps) and 9 s (400 k-points, 2 steps) on 4 vCPUs (AMD EPYC).", "r²SCAN+rVV10 single point with band energies, 2 runs (6 atoms, 243 k-points): 7 s (bands at 19 k-points) and 13 s (bands at 128 k-points) on 4 vCPUs (AMD EPYC).", "r²SCAN+rVV10+SOC single point with band energies (6 atoms, 100 k-points, bands at 10 k-points): 11 s on 4 vCPUs (AMD EPYC).", "r²SCAN+rVV10+SOC single point with band energies (6 atoms, 100 k-points, with a search for the band edges over many further k-points): 6 s on 16 vCPUs (AMD EPYC).", "Together these used 6.6 vCPU-minutes."]}}